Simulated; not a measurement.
{"formula": "ScNiRuSi2", "space_group": "I-4m2", "property": "optical response and colour of a metal", "method": {"name": "r²SCAN", "program": "dft", "known_error": "In our tests on 21 metals, its reflectance near 633 nm missed the measured one by 4 percentage points in the median, but by 19 to 28 in copper, TiN and AuAl₂, and in an earlier test by 38 in VN."}, "notes": ["The spectrum is that of independent particles, without local fields or spin–orbit coupling. The free electrons' damping isn't calculated, but taken as 0.1 eV. The transitions between bands are smeared by 0.1 eV, and their lifetimes, which would smooth peaks and dips, are left out.", "A reflectance is a flat surface's at normal incidence, and the colour is that of its mirror reflection in daylight. They and ε are means over polarisations. The film is free-standing and has that mean ε, and the sunlight is AM1.5G. The sphere is far smaller than the wavelength, and a value for a range is a mean over photon energy.", "The lowest plasmon is taken as the first energy at which ε₁ rises through zero with an ε₂ under 2, or under 5 if that zero is sharp. The strongest peak of energy loss can lie far higher. Over 8 eV ε₁ often grazes zero, so the plasmon can be many eV wide, and another zero could have counted. Its energy hasn't been tested against measurement."], "structure": {"cell": {"a": 3.86, "c": 9.806}, "sites": [["Sc", "2a", 0, 0, 0], ["Ni", "2c", 0, 0.5, 0.25], ["Ru", "2d", 0, 0.5, 0.75], ["Si", "4e", 0, 0, 0.3798]], "relaxed_in": "r²SCAN", "starting_structure": "a calculated one from the Alexandria database"}, "values": {"unscreened_plasma_energy_of_free_electrons_eV": 4.21, "least_unscreened_plasma_energy_over_polarisations_eV": 3.69, "polarisation_of_plasmon_and_onset": "along c", "lowest_plasmon_eV": 18.87, "interband_onset_eV": null, "reflectance_percent": {"450 nm": 44, "550 nm": 45, "633 nm": 60, "650 nm": 60}, "permittivity_at_633_nm": {"ε1": -5.9, "ε2": 18}, "interband_ε2": {"0.5 eV": 45, "0.75 eV": 37, "1 eV": 34, "1.25 eV": 28, "1.5 eV": 23, "2 eV": 17, "3 eV": 11, "5 eV": 8.2}, "plasmonic_quality_−ε1/ε2_at_633_nm": 0.32, "colour_CIELAB": {"L*": 75, "a*": 10, "b*": 5, "C*": 12}, "sunlight_absorbed_by_an_opaque_piece_percent": 43, "daylight_through_a_10_nm_film_percent": 33, "width_of_hyperbolic_range_eV": 0.0, "absorption_of_a_small_sphere_in_water_um2_per_um3": {"400 to 700 nm": 19, "700 to 1350 nm": 5.1}, "mean_interband_ε2_from_800_to_2500_nm": 32}, "ground_state": {"method": "r²SCAN", "program": "dft", "energy_above_hull_meV_per_atom": 32, "magnetic_order": "none"}, "notes_on_the_results": {"notes": ["The free electrons' plasma energy is 4.21 eV (3.7 across c and 5.1 along c). The plasmon is given for light polarised along c, where the crystal conducts best. That polarisation's ε₁ first rises through zero at 2.26 eV, but with an ε₂ of 6.5 that is too damped to count as a plasmon. The lowest zero that is sharp, or has little loss, is the plasmon at 18.87 eV.", "For light polarised along c, the ε₂ of the transitions between bands is already over 1 at 0.3 eV, the lowest energy that is looked at, so no onset is given. A clear window, in which it stays under 1 just above the plasmon, is looked for only where the plasmon lies under 5 eV.", "Between 0.5 and 5 eV, a small sphere of it in water absorbs with its most prominent peak at 2.20 eV, where its cross-section for each volume is 23 μm² per μm³ and ε is −1.5 + 6.4i for the polarisation that absorbs most. By 5 eV that cross-section has risen further, to 52. The sphere's plasmon needs ε₁ near −3.5 and a small ε₂.", "From 5.02 eV to 6.33 eV, ε₁ is negative for one polarisation and positive for another, and that is the widest of several such stretches. But to count as hyperbolic it has to be larger in size than ε₂ in both, and no such range is 0.05 eV wide. Within that stretch it comes nearest at 5.34 eV, where ε is 2.0 + 8.1i across c and −2.2 + 8.9i along c."]}, "run_times": {"this_property": ["r²SCAN single point with independent-particle optics (5 atoms, 864 k-points, 66 bands, k·p interpolation between the k-points): 42 s on 4 vCPUs (AMD EPYC)."]}}